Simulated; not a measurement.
{"formula": "Zr7P4", "space_group": "C2/m", "property": "plasma frequency and Fermi velocity", "method": {"name": "r²SCAN", "program": "The DFT code and BoltzTraP2 26.3.1", "known_error": "In our tests on 28 metals, its plasma frequencies missed the measured ones by 13% in the median and were mostly too high, most of all in the magnets Fe and FeSn, at 1.7 and 2.6 times the measured."}, "notes": ["BoltzTraP2 interpolated the bands from 1009 irreducible k-points. The sums over the Fermi surface are at 300 K, without spin–orbit coupling. The plasma frequency is Drude's, unscreened. All electrons are taken to have one mean free path λ, which isn't calculated. Correlations that make electrons heavier are left out."], "structure": {"cell": {"a": 15.841, "b": 3.627, "c": 14.821, "beta": 104.94}, "sites": [["Zr", "2a", 0, 0, 0], ["Zr", "2d", 0, 0.5, 0.5], ["Zr", "4i", 0.0042, 0, 0.6669], ["Zr", "4i", 0.1767, 0, 0.5421], ["Zr", "4i", 0.1951, 0, 0.3102], ["Zr", "4i", 0.2046, 0, 0.7964], ["Zr", "4i", 0.3402, 0, 0.03], ["Zr", "4i", 0.4315, 0, 0.8334], ["P", "4i", 0.0628, 0, 0.8526], ["P", "4i", 0.1777, 0, 0.1112], ["P", "4i", 0.3693, 0, 0.3406], ["P", "4i", 0.3741, 0, 0.6008]], "relaxed_in": "r²SCAN", "starting_structure": "a calculated one from the Materials Project"}, "values": {"plasma_frequency_eV": 2.04, "rms_fermi_velocity_1e5_m_per_s": 2.39, "resistivity_times_mean_free_path_1e-16_ohm_m2": 30.9, "lowest_plasma_frequency_eV": 1.68, "highest_plasma_frequency_eV": 2.55, "resistivity_times_mean_free_path_along_best_axis_1e-16_ohm_m2": 20.8, "resistivity_times_mean_free_path_along_worst_axis_1e-16_ohm_m2": 42.7}, "ground_state": {"method": "r²SCAN", "program": "dft", "energy_above_hull_meV_per_atom": 0, "magnetic_order": "none"}, "notes_on_the_results": {"notes": ["The plasma frequency is 2.55 eV along b, 1.77 at 25° from c and 1.68 at 25° from the normal to the bc plane, with a root mean square of 2.04.", "The resistivity times λ is 20.8 × 10⁻¹⁶ Ω m² along b, 38.7 at 22° from c and 42.7 at 22° from the normal to the bc plane, with a harmonic mean of 30.9."]}, "run_times": {"this_property": ["r²SCAN single point with band energies, 7 runs (22 atoms, 144 k-points): from 15 s (bands at 64 k-points) to 85 s (bands at 1,009 k-points) on 16 vCPUs, summing to 4.6 min.", "BoltzTraP2, band interpolation and Boltzmann transport, 4 runs (22 atoms, 11 bands): from 2 s (64 irreducible k-points) to 6 s (1,009 irreducible k-points) on 4 vCPUs (AMD EPYC), summing to 14 s.", "Together these used 74 vCPU-minutes."]}}